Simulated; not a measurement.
{"material": "amorphous Ge₄₀Ga₂₅Se₃₅", "family": "infrared chalcogenide glasses", "design": {"base": "Se", "second": "Ge", "second_percent": 40, "third": "Ga", "third_percent": 25, "fourth": null, "fourth_percent": 0}, "nominal_atomic_percent": {"Ga": 25.0, "Ge": 40.0, "Se": 35.0}, "method": "A learned potential (a NEP) cooled 6 melts of about 100 atoms (starting temperature 1200 K) at 0.7 K/ps, under 0.3 GPa, and another, PET-MAD, annealed them. r²SCAN+rVV10 then relaxed each glass's atoms and volume at 0 K. The melts were cooled under a load, which was chosen to bring six trial glasses near their measured densities. So fast a quench leaves more disorder than a real glass has, and the composition may really crystallise or unmix. VASP then calculated the cells in r²SCAN+rVV10 at one k-point, without spin. A cell counts as relaxed if no force is over 0.15 eV/Å. A learned potential proposes how the ions follow a strain or a field, and directions in which it slides are pinned. That can leave one cell's modulus a fifth too high. The moduli are Voigt's averages, an upper bound. Neighbours are counted within 0.4 Å of the sum of their covalent radii but not across four-membered rings, and their means are over the atoms. The mean bond length averages each kind of bond's median. The formation energy is from the elements' crystals and molecules, whose runs had their own cutoff and k-meshes, with no correction. The electrons' responses are plain r²SCAN's. The spectrum is of independent electrons on a finer mesh, with the empty bands raised by HSE06's shift. Tauc's line is fitted where α is 100,000 to 400,000 per cm. The index is at 1550 nm, from that spectrum alone. The index leaves out the defects' absorption, below the Tauc gap or under 0.25 eV in r²SCAN. A nearly gapless cell's index can be a fifth from the others'.", "check_against_measurements": {"summary": "Against measurements on chalcogenide films and glasses, this method's mean error, and its root-mean-square error in a change, were: density 3% low and 4% (32 cases, and 1 with no value); Young's modulus 14% low and 20% (32 cases); index 7% high and 11% (18 cases); dielectric constant κ 4% high and 24% (8 cases, and 2 with no value); Tauc gap 22% low and 29% (27 cases). Over amorphous materials of all sorts, they were 1% high and 2% for 50 bond lengths, and 1% high and 13% for 53 coordination numbers. Between like materials the Tauc gap did no better than predicting no change. There were too few cases to judge dielectric constant κ. No formation energy or thermal conductivity was compared.", "properties": {"density": {"bar": "met", "least_change_taken_as_resolved": "10%"}, "Young's modulus": {"bar": "missed, with an error in a change of 20%, against a bar of 13% and 44% for predicting no change", "least_change_taken_as_resolved": "22%"}, "refractive index": {"bar": "missed, with an error in a change of 11%, against a bar of 3.5% and 22% for predicting no change", "least_change_taken_as_resolved": "13%"}, "mean bond length": {"bar": "missed, with an error in a change of 2.7% among films, against a bar of 2% and 22% for predicting no change", "least_change_taken_as_resolved": "4%"}, "mean coordination number": {"bar": "missed, with an error in a change of 13% (15% among films), against a bar of 10% and 69% for predicting no change", "least_change_taken_as_resolved": "17%"}}, "failed": {"Tauc gap, between like materials": "an error in a change of 29%, against a bar of 9% and 24% for predicting no change"}}, "remarks": ["Tauc's line is fitted to the cells' mean r²SCAN spectrum of independent electrons, raised by that much, where α is 100,000 to 400,000 cm⁻¹."], "density_g_per_cm3": {"mean": 5.034, "standard_error": 0.017, "cells": 6}, "youngs_modulus_gpa": {"mean": 60.351, "standard_error": 0.943, "cells": 6}, "refractive_index": {"mean": 3.685, "standard_error": 0.059, "cells": 4}, "static_dielectric_constant": {"mean": 16.696, "standard_error": 0.475, "cells": 4}, "tauc_gap_ev": {"mean": 0.945, "standard_error": 0.055, "cells": 4}, "mean_coordination": {"mean": 3.547, "standard_error": 0.011, "cells": 6}, "mean_bond_length_angstrom": {"mean": 2.47, "standard_error": 0.001, "cells": 6}, "formation_energy_ev_per_atom": {"mean": -0.221, "standard_error": 0.002, "cells": 6}, "reuss_lower_bound_on_youngs_modulus_gpa": 59.238, "neighbours": {"Ga": {"Ga": {"number": 0.133, "median_distance_angstrom": 2.446}, "Ge": {"number": 1.2, "median_distance_angstrom": 2.458}, "Se": {"number": 2.647, "median_distance_angstrom": 2.469}}, "Ge": {"Ga": {"number": 0.75, "median_distance_angstrom": 2.458}, "Ge": {"number": 2.433, "median_distance_angstrom": 2.478}, "Se": {"number": 0.771, "median_distance_angstrom": 2.475}}, "Se": {"Ga": {"number": 1.89, "median_distance_angstrom": 2.469}, "Ge": {"number": 0.881, "median_distance_angstrom": 2.475}}}, "spectrum": {"note": "Near and below the gap it includes the defect states that so fast a quench leaves.", "photon_energy_ev": [0.4, 0.9, 1.4, 1.9, 2.4, 2.9, 3.4, 3.9], "epsilon_2": [0.0, 0.972, 3.354, 6.218, 9.127, 11.047, 12.199, 13.049]}, "notes_on_the_results": {"remarks": ["HSE06's highest filled and lowest empty levels at Γ, which may be a defect's, lie 1.42, 0.99, 0.81, 1.01 eV apart in the cells. It puts the six levels on each side of the gap 0.37 eV further apart, on average, than r²SCAN does.", "The cells' own indices are 3.611, 3.603, 3.852, 3.667, and those cells' mean density is 5.039 g/cm³."]}, "run_times": ["melt and quench on a learned NEP in LAMMPS, and an anneal on PET-MAD-S 1.6, 6 runs (97 to 103 atoms): 1,288 to 1,417 s each on 4 vCPUs (AMD EPYC).", "r²SCAN+rVV10 relaxation in VASP, 6 runs (97 to 103 atoms): 234 to 1,193 s each on 16 vCPUs (AMD EPYC).", "r²SCAN response to a field in VASP, 4 runs (97 to 103 atoms): 1,047 to 2,219 s each on 16 vCPUs (AMD EPYC, Intel Xeon).", "r²SCAN+rVV10 force constants in VASP, 4 runs (97 to 103 atoms): 448 to 628 s each on 16 vCPUs (AMD EPYC, Intel Xeon).", "r²SCAN+rVV10 elastic constants in VASP, 6 runs (97 to 103 atoms): 528 to 1,800 s each on 16 vCPUs (AMD EPYC, Intel Xeon).", "HSE06 levels in VASP, 4 runs (97 to 103 atoms): 138 to 219 s each on 16 vCPUs (AMD EPYC, Intel Xeon).", "r²SCAN optical spectrum in VASP, 4 runs (97 to 103 atoms): 308 to 849 s each on 16 vCPUs (AMD EPYC, Intel Xeon)."]}